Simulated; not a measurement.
{"formula": "Ba2Pt3O8", "space_group": "R-3m", "property": "band gap", "method": {"name": "HSE06, without phonons or spin–orbit coupling, but for the values that name the coupling", "program": "dft", "known_error": "We have no test on such crystals, and in our tests on nine compounds of Pd, Pt or Ir without moments, none an oxide, fluoride or chloride, HSE06 missed the measured gap by 0.3 eV on average, either way."}, "notes": ["HSE06's band edges were sought on its k-mesh, at points where the ground state's bands lie at or near their edges, and where its own levels pointed to a narrower gap. So a place that symmetry doesn't fix is usually taken from those bands, and is only rough.", "The change that spin–orbit coupling makes to the gap is from HSE06 made self-consistent with it.", "Coordinates of k are in the reciprocal axes of the conventional cell."], "values": {"band_gap_eV": 1.96, "gap_type": "indirect", "valence_top_at": "Γ", "conduction_bottom_at": "near k = (0.15, 0.24, 0.02)", "least_direct_gap_eV": 2.11, "least_direct_gap_at": "near k = (0.07, 0.07, 0)", "band_gap_with_spin_orbit_eV": 2.07, "least_direct_gap_with_spin_orbit_eV": 2.21}, "structure": {"cell": {"a": 6.393, "c": 17.169}, "sites": [["Ba", "6c", 0, 0, 0.3576], ["Pt", "9d", 0.5, 0, 0.5], ["O", "6c", 0, 0, 0.112], ["O", "18h", 0.1458, 0.8542, 0.2274]], "relaxed_in": "r²SCAN", "starting_structure": "a calculated one, made by putting other elements into a structure from the Materials Project or the Crystallography Open Database and relaxing it with the learned potential PET-OMat"}, "ground_state": {"method": "r²SCAN", "program": "dft", "energy_above_hull_meV_per_atom": 60, "band_gap_eV": 0.56, "band_gap_with_spin_orbit_eV": 0.64, "magnetic_order": "none"}, "notes_on_the_results": {"notes": ["The remaining notes are on the crystal's structure and ground state.", "Another structure of this formula, one from Alexandria in space group C2/m, lies 25 meV per atom below the crystal."]}, "run_times": {"this_property": ["HSE06 single point with band energies, 2 runs (13 atoms): 13 s (25 k-points, bands at 2 k-points) and 35 s (108 k-points, bands at 4 k-points) on 16 vCPUs (AMD EPYC).", "HSE06+SOC single point with band energies (13 atoms, 25 k-points, bands at 2 k-points): 1.9 min on 16 vCPUs (AMD EPYC).", "Together these used 43 vCPU-minutes."]}}